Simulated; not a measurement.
{"material": "amorphous SiO₂/largely crystalline HfO₂ with an oxide layer of 75% Ac and 25% Pb", "family": "dipole layers between amorphous silica and largely crystalline hafnia", "design": {"dopant": "Pb", "codopant": "Ac", "share": 75}, "added_cations_1e14_per_cm2": {"Ac": 5.44, "Pb": 1.81}, "method": "Learned potentials made this structure. NEP89 quenched the two films, and PET-MAD relaxed them, and then, with every mass set to 25 u, melted the middle of the stack at 5000 K, held it at 3200 K for 4.5 ps, cooled it to 1400 K in 9 ps and then to 100 K, and relaxed it. r²SCAN at 500 eV (PAW, Γ point, dipole correction) then relaxed it for up to 12 steps, towards 0.12 eV/Å. Atoms tagged 0 stayed where the potentials put them, and those tagged 2 moved as one body. The undoped stacks' and crystalline oxides' values were calculated beforehand in the DFT code, with the same PAW files. A threshold shift is the vacuum step of a blank, which is the same stack with a layer of HfO₂, less this stack's.", "check_against_measurements": "This method missed its check: for six elements, differences between mean shifts were 0.32 V off, where 0.25 was allowed and predicting no change gives 0.44. That supports a large change's direction, and not its size. The other quantities are unchecked. No measured shift was compared for Ac. No measured shift was compared for Pb.", "limits": "There is no silicon channel, gate metal or fixed charge, and the layer was put at the interface by hand. The potentials have no explicit long-range electrostatics. PET-MAD's energies favour large dipoles more than r²SCAN's do, so it probably exaggerates differences between layers. The slab's free faces can set its gap. The melt's height is fixed by an assumed volume for each oxide, which the added thickness mostly repeats.", "note": "This is one small glass. Its step scatters from glass to glass by 0.6 to 1.2 V, depending on the layer, so only the mean of many is a prediction. A state's shares are as the DFT code divides it among the atoms, and another division would give other shares.", "zero_of_the_shifts": "The blank only adds HfO₂ to HfO₂, which should shift nothing, yet its vacuum step lies 0.26 ± 0.05 V from that of the stack with no layer, for an unknown cause. So the zero of these shifts is unsure by about that much, and those from the blank were mostly more negative than the measured ones.", "threshold_shift_of_all_cells_V": {"mean": -0.815, "standard_error": 0.072, "cells": 127, "mean_from_the_stack_with_no_layer": -0.549}, "r2SCAN": {"vacuum_step_hafnia_less_silica_eV": -0.458, "slab_gap_eV": 4.12, "highest_filled_state_shares": {"O": 0.95, "Si": 0.0, "Hf": 0.05, "Ac": 0.0, "Pb": 0.0}, "lowest_empty_state_shares": {"O": 0.48, "Si": 0.01, "Hf": 0.47, "Ac": 0.03, "Pb": 0.01}, "threshold_shift_V": -0.338, "largest_force_left_eV_per_angstrom": 0.084, "dopants": {"Ac": {"effective_coordination_number": 5.09, "oxygen_bond_angstrom": 2.496, "share_of_its_oxygens_on_Si": 0.39, "share_of_its_oxygens_on_Hf": 0.64}, "Pb": {"effective_coordination_number": 2.84, "oxygen_bond_angstrom": 2.279, "share_of_its_oxygens_on_Si": 1.0, "share_of_its_oxygens_on_Hf": 0.2}}, "Si_O_Si_bridges": 41, "oxygens_on_one_Si": 14, "O_O_bonds": 0}, "structure_from_the_learned_potentials": {"cell_angstrom": [10.5, 10.5, 30.0], "elements": "O Si O O Si O O O Si O O O Si Si O O Si O O Si Si Si O O O O O O O Si Si O O Si O Si Si O Si O O O O O O O Si O O Si O Si O Si O Si O O O Si O O O Si O O Si Si O O O O O O Hf O O Hf O Hf O Hf O O Hf O O O O O O Hf O O Hf Hf O O Hf O Hf O O O O O O Hf Hf Hf O Hf O Hf Hf O Hf O O O O Hf O O O Hf Hf O O Hf O O O Hf O O Hf O O O Hf O O O O O O Ac Ac O O O Pb O Ac O Pb Ac Ac O O Ac O", "tags": "1110100111100111100000000110110111001101000010001111101001101001000010112221222212112121221121211111221121111122211211221122122112221211122212211111111111111111111", "positions_angstrom": [[4.058, 2.664, 14.848], [1.182, 7.218, 11.898], [5.966, 6.167, 9.231], [5.727, 4.44, 7.404], [3.842, 8.239, 11.848], [9.86, 3.636, 6.004], [4.069, 10.345, 7.742], [7.596, 7.758, 10.515], [0.7, 1.609, 11.914], [6.877, 3.974, 9.873], [10.177, 0.536, 12.566], [3.89, 1.062, 5.4], [5.192, 7.603, 6.188], [3.379, 0.699, 11.528], [1.088, 4.642, 10.045], [3.254, 5.72, 9.15], [1.666, 5.972, 9.281], [2.062, 2.992, 5.752], [9.553, 6.292, 6.162], [6.739, 4.906, 8.561], [4.602, 10.347, 6.197], [10.162, 10.208, 6.63], [0.714, 2.523, 7.94], [4.682, 3.587, 5.316], [3.867, 2.398, 7.658], [0.329, 8.434, 12.496], [4.283, 4.581, 16.344], [0.279, 1.008, 5.832], [8.933, 2.325, 9.394], [8.466, 8.6, 9.496], [3.622, 2.554, 6.039], [1.325, 7.216, 10.291], [3.001, 10.122, 15.182], [9.626, 9.538, 12.12], [6.201, 0.14, 6.365], [4.479, 6.776, 9.032], [5.036, 3.991, 14.982], [0.635, 1.438, 10.327], [4.22, 1.172, 8.684], [3.236, 1.139, 9.979], [7.399, 4.626, 5.428], [4.439, 8.884, 5.49], [8.222, 4.952, 7.875], [5.248, 6.187, 5.393], [5.7, 1.304, 9.278], [1.017, 6.368, 7.869], [5.783, 4.693, 5.811], [9.318, 7.638, 8.497], [4.987, 5.158, 13.872], [0.174, 4.541, 11.37], [2.687, 7.239, 12.52], [1.93, 0.47, 16.09], [7.774, 2.528, 11.868], [8.778, 4.847, 6.328], [3.05, 9.602, 11.582], [7.301, 9.563, 6.867], [8.658, 9.953, 6.089], [2.212, 1.428, 12.384], [5.068, 8.192, 12.854], [10.303, 7.266, 7.253], [4.778, 0.948, 12.278], [10.142, 0.188, 8.184], [4.367, 7.405, 7.558], [8.185, 3.255, 10.507], [7.586, 9.566, 8.47], [0.325, 8.695, 6.599], [10.347, 1.604, 8.951], [0.586, 2.57, 6.324], [9.117, 4.56, 10.938], [6.732, 8.081, 6.465], [9.407, 9.536, 10.501], [4.356, 7.687, 10.382], [8.834, 9.506, 22.67], [5.334, 6.783, 22.869], [1.835, 8.257, 24.255], [3.444, 7.059, 17.587], [3.576, 1.862, 24.679], [0.081, 0.421, 23.149], [5.327, 4.254, 22.672], [0.081, 5.67, 23.156], [9.252, 9.752, 18.497], [5.336, 8.257, 24.259], [4.85, 1.533, 19.763], [0.286, 3.088, 20.353], [7.082, 0.419, 23.156], [3.147, 3.411, 20.544], [7.08, 1.859, 24.684], [3.396, 10.401, 21.104], [0.084, 9.552, 24.622], [1.832, 6.783, 22.867], [0.824, 9.936, 16.654], [8.904, 3.767, 20.655], [1.831, 1.533, 22.863], [0.055, 0.409, 21.059], [8.828, 3.006, 24.26], [2.374, 8.441, 20.847], [3.013, 6.259, 20.678], [9.182, 7.201, 17.921], [5.372, 10.16, 20.295], [1.32, 1.851, 15.387], [1.828, 3.005, 24.256], [7.087, 9.553, 24.632], [1.524, 4.822, 15.653], [6.335, 6.801, 18.062], [3.584, 7.113, 24.679], [4.374, 8.301, 20.258], [0.9, 6.4, 18.913], [5.179, 3.256, 20.591], [0.235, 5.402, 17.259], [9.166, 6.674, 19.984], [0.081, 1.858, 24.68], [3.582, 5.67, 23.154], [8.833, 6.784, 22.868], [4.556, 6.692, 19.079], [1.618, 4.726, 20.146], [8.831, 1.536, 22.867], [2.543, 3.208, 16.334], [7.793, 8.168, 20.082], [3.586, 9.555, 24.63], [0.085, 7.111, 24.683], [1.936, 9.278, 19.151], [8.992, 9.795, 20.532], [5.339, 9.504, 22.674], [5.332, 1.532, 22.87], [5.107, 4.723, 19.276], [8.835, 8.257, 24.257], [7.081, 5.668, 23.157], [10.452, 5.495, 21.127], [1.623, 3.96, 18.106], [3.581, 0.419, 23.153], [7.072, 4.301, 24.633], [1.838, 9.504, 22.669], [7.517, 8.653, 15.992], [5.328, 3.007, 24.258], [5.96, 9.738, 18.477], [10.462, 8.232, 20.472], [0.416, 8.523, 18.062], [8.823, 4.256, 22.675], [7.086, 7.109, 24.684], [1.829, 4.254, 22.673], [7.432, 8.56, 17.933], [0.074, 4.301, 24.63], [3.577, 4.304, 24.63], [7.201, 3.021, 19.948], [7.684, 5.519, 20.907], [0.499, 5.796, 12.358], [8.434, 9.085, 13.056], [3.071, 6.764, 15.404], [6.532, 6.426, 12.07], [0.737, 7.235, 16.347], [7.177, 0.232, 21.044], [0.299, 3.176, 12.28], [6.665, 0.478, 11.023], [2.72, 1.326, 17.307], [9.14, 7.632, 14.875], [6.565, 3.517, 15.352], [4.959, 0.493, 14.646], [8.672, 3.673, 14.178], [7.018, 4.51, 17.758], [9.118, 4.864, 16.134], [8.185, 5.814, 13.585], [1.952, 1.37, 19.727], [9.202, 4.766, 18.862]]}, "structure_after_r2SCAN": {"cell_angstrom": [10.5, 10.5, 30.0], "elements": "O Si O O Si O O O Si O O O Si Si O O Si O O Si Si Si O O O O O O O Si Si O O Si O Si Si O Si O O O O O O O Si O O Si O Si O Si O Si O O O Si O O O Si O O Si Si O O O O O O Hf O O Hf O Hf O Hf O O Hf O O O O O O Hf O O Hf Hf O O Hf O Hf O O O O O O Hf Hf Hf O Hf O Hf Hf O Hf O O O O Hf O O O Hf Hf O O Hf O O O Hf O O Hf O O O Hf O O O O O O Ac Ac O O O Pb O Ac O Pb Ac Ac O O Ac O", "tags": "1110100111100111100000000110110111001101000010001111101001101001000010112221222212112121221121211111221121111122211211221122122112221211122212211111111111111111111", "positions_angstrom": [[4.149, 2.625, 14.685], [1.163, 7.222, 11.839], [5.964, 6.162, 9.216], [5.727, 4.44, 7.404], [3.831, 8.213, 11.847], [9.86, 3.636, 6.004], [4.069, 10.345, 7.742], [7.583, 7.75, 10.484], [0.708, 1.604, 11.905], [6.861, 3.95, 9.852], [10.171, 0.544, 12.549], [3.89, 1.062, 5.4], [5.192, 7.603, 6.188], [3.376, 0.67, 11.512], [1.095, 4.634, 10.018], [3.261, 5.712, 9.137], [1.673, 5.964, 9.271], [2.062, 2.992, 5.752], [9.553, 6.292, 6.162], [6.739, 4.906, 8.561], [4.602, 10.347, 6.197], [10.162, 10.208, 6.63], [0.714, 2.523, 7.94], [4.682, 3.587, 5.316], [3.867, 2.398, 7.658], [0.354, 8.46, 12.442], [4.389, 4.527, 16.228], [0.279, 1.008, 5.832], [8.913, 2.301, 9.322], [8.463, 8.596, 9.496], [3.622, 2.554, 6.039], [1.319, 7.231, 10.238], [3.013, 10.139, 14.944], [9.617, 9.539, 12.105], [6.201, 0.14, 6.365], [4.479, 6.776, 9.032], [5.142, 3.926, 14.877], [0.635, 1.445, 10.316], [4.22, 1.172, 8.684], [3.226, 1.11, 9.96], [7.399, 4.626, 5.428], [4.439, 8.884, 5.49], [8.222, 4.952, 7.875], [5.248, 6.187, 5.393], [5.699, 1.312, 9.265], [1.017, 6.368, 7.869], [5.783, 4.693, 5.811], [9.318, 7.638, 8.497], [5.059, 5.104, 13.775], [0.153, 4.537, 11.324], [2.662, 7.191, 12.46], [1.982, 0.49, 15.892], [7.793, 2.434, 11.795], [8.778, 4.847, 6.328], [3.047, 9.576, 11.559], [7.301, 9.563, 6.867], [8.658, 9.953, 6.089], [2.219, 1.414, 12.359], [5.005, 8.13, 12.904], [10.303, 7.266, 7.253], [4.787, 0.918, 12.232], [10.142, 0.188, 8.184], [4.367, 7.405, 7.558], [8.176, 3.211, 10.459], [7.586, 9.566, 8.47], [0.325, 8.695, 6.599], [10.347, 1.604, 8.951], [0.586, 2.57, 6.324], [9.116, 4.512, 10.847], [6.732, 8.081, 6.465], [9.405, 9.547, 10.482], [4.359, 7.687, 10.373], [9.063, 9.494, 22.507], [5.563, 6.771, 22.706], [2.064, 8.245, 24.092], [3.634, 7.047, 17.489], [3.805, 1.849, 24.516], [0.31, 0.408, 22.986], [5.556, 4.241, 22.51], [0.31, 5.657, 22.993], [9.397, 9.729, 18.334], [5.565, 8.244, 24.097], [5.045, 1.512, 19.623], [0.517, 3.081, 20.217], [7.311, 0.407, 22.993], [3.363, 3.417, 20.403], [7.309, 1.846, 24.521], [3.613, 10.374, 20.944], [0.313, 9.54, 24.459], [2.061, 6.77, 22.704], [0.914, 9.969, 16.53], [9.132, 3.744, 20.505], [2.06, 1.521, 22.7], [0.27, 0.386, 20.896], [9.057, 2.993, 24.097], [2.599, 8.442, 20.679], [3.217, 6.252, 20.527], [9.366, 7.175, 17.781], [5.594, 10.146, 20.141], [1.327, 1.868, 15.236], [2.058, 2.993, 24.093], [7.316, 9.54, 24.469], [1.642, 4.806, 15.484], [6.529, 6.782, 17.982], [3.813, 7.101, 24.516], [4.593, 8.291, 20.108], [1.088, 6.374, 18.766], [5.381, 3.231, 20.458], [0.41, 5.389, 17.121], [9.356, 6.66, 19.844], [0.31, 1.846, 24.517], [3.811, 5.658, 22.991], [9.062, 6.771, 22.705], [4.757, 6.657, 18.959], [1.818, 4.713, 19.987], [9.06, 1.524, 22.704], [2.64, 3.212, 16.17], [7.989, 8.148, 19.963], [3.815, 9.543, 24.468], [0.314, 7.098, 24.52], [2.122, 9.252, 18.989], [9.201, 9.779, 20.371], [5.568, 9.491, 22.511], [5.561, 1.52, 22.707], [5.298, 4.688, 19.143], [9.064, 8.244, 24.094], [7.31, 5.656, 22.994], [10.661, 5.481, 20.976], [1.797, 3.924, 17.955], [3.81, 0.407, 22.99], [7.301, 4.289, 24.471], [2.067, 9.492, 22.506], [7.622, 8.525, 15.868], [5.557, 2.995, 24.096], [6.172, 9.751, 18.326], [10.647, 8.217, 20.312], [0.592, 8.508, 17.897], [9.052, 4.243, 22.513], [7.315, 7.097, 24.522], [2.058, 4.242, 22.51], [7.613, 8.53, 17.802], [0.303, 4.289, 24.467], [3.806, 4.292, 24.468], [7.412, 3.009, 19.822], [7.89, 5.498, 20.761], [0.447, 5.819, 12.281], [8.432, 9.058, 13.018], [3.303, 6.748, 15.266], [6.547, 6.343, 12.068], [0.913, 7.226, 16.207], [7.397, 0.23, 20.891], [0.32, 3.183, 12.24], [6.657, 0.426, 11.014], [2.86, 1.307, 17.067], [9.252, 7.45, 14.757], [6.658, 3.44, 15.251], [5.002, 0.463, 14.587], [8.824, 3.48, 14.156], [7.212, 4.483, 17.641], [9.272, 4.884, 16.006], [8.256, 5.615, 13.459], [2.193, 1.359, 19.54], [9.42, 4.732, 18.721]]}, "run_times": ["melt and quench of 2 cells with the learned potential PET-MAD, 64 runs (163 atoms): 2,033 to 6,212 s each on 4 vCPUs (AMD EPYC, Intel Xeon).", "r²SCAN relaxation, 128 runs (163 atoms): 341 to 1,994 s each on 16 vCPUs (AMD EPYC, Intel Xeon).", "HSE06 single point, 4 runs (163 atoms): 802 to 1,280 s each on 16 vCPUs (AMD EPYC, Intel Xeon)."]}